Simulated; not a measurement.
{"formula": "Ca2BN2H", "space_group": "Pnma", "property": "refractive index and optical absorption", "method": {"name": "r²SCAN by independent particles, moved to HSE06's gap, without excitons, local fields, phonons or spin–orbit coupling", "program": "dft", "known_error": "In our tests on 54 crystals with direct gaps over 1.2 eV, it missed the refractive index measured below the gap by 3% on average, while Abbe numbers were about a quarter too high, and absorption near the edge was often only half the measured."}, "notes": ["Local fields, which are strong in a molecule or a molecular ion, would lower the index most along its bonds, and can halve the birefringence.", "The remaining notes are on the crystal's structure and ground state.", "The gap in r²SCAN is typically 20 to 30% too narrow, by our tests."], "structure": {"cell": {"a": 9.158, "b": 3.654, "c": 9.953}, "sites": [["Ca", "4c", 0.0264, 0.25, 0.1557], ["Ca", "4c", 0.1768, 0.25, 0.5241], ["B", "4c", 0.2344, 0.25, 0.8236], ["N", "4c", 0.1525, 0.25, 0.9359], ["N", "4c", 0.321, 0.25, 0.7171], ["H", "4c", 0.4592, 0.25, 0.104]], "relaxed_in": "r²SCAN", "starting_structure": "a measured one from the Crystallography Open Database"}, "values": {"refractive_index_at_long_wavelengths": 1.95, "electronic_permittivity": 3.81, "refractive_index_at_589_nm": 2.01, "refractive_index_at_589_nm_by_polarisation": {"along a": 1.99, "along b": 1.9, "along c": 2.12}, "birefringence_at_long_wavelengths": 0.191, "birefringence_at_589_nm": 0.218, "abbe_number": 24, "onset_of_direct_absorption_at_1_per_μm_eV": 4.66, "onset_above_band_gap_eV": 0.43, "onset_of_direct_absorption_at_10_per_μm_eV": 4.82, "direct_absorption_at_589_nm_per_μm": 0, "efficiency_of_an_ideal_solar_cell_0.5_μm_thick_by_direct_absorption_percent": 0.0}, "ground_state": {"method": "r²SCAN", "program": "dft", "energy_above_hull_meV_per_atom": 0, "magnetic_order": "none"}, "notes_on_the_results": {"notes": ["Every transition is moved up by 0.82 eV, which makes the least direct gap 4.46 eV, as in HSE06. The band gap in HSE06 is 4.23 eV, and without phonons nothing is absorbed between the two.", "The transition across r²SCAN's least direct gap, at Γ, is forbidden or nearly so: its Kane energy 2|p|²/m is under 0.01 eV. The first transition at that point whose mean Kane energy is 1 eV or more lies 0.80 eV higher.", "Some polarisation reaches 1 per μm at 4.65 eV, and at 4.78 eV all of them do, a spread of 0.13 eV. By axis, it is first reached at 4.78 eV along a, 4.68 eV along b and 4.65 eV along c.", "Up to 11 eV, the mean ε₂, smoothed, has peaks of 4.2 at 5.7 eV, 4.8 at 6.4 eV, 4.5 at 6.8 eV and 4.3 at 7.7 eV.", "The onsets share the error of HSE06's gap. In our tests on crystals other than halides to which it gave 4 to 6 eV, HSE06 missed 14 measured band gaps by 0.4 eV on average, nearly always too narrow, and 28 edges of absorption by as much, either way."]}, "run_times": {"this_property": ["HSE06 single point with band energies (24 atoms, 20 k-points, bands at 6 k-points): 20 s on 16 vCPUs (AMD EPYC).", "r²SCAN single point with independent-particle optics, 2 runs (24 atoms, 60 k-points): 17 s (1 k-point for the optics, 82 empty bands) and 8.9 min (112 empty bands) on 4 vCPUs (AMD EPYC).", "Together these used 42 vCPU-minutes."]}}